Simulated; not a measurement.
{"formula": "NaVS2", "space_group": "R-3m", "property": "a calculation that gave no result", "of": {"calculation": "the phonons' Boltzmann equation", "settings": {"functional": "r2SCAN", "temperature": 300, "grain": 100}}, "method": {"name": "the phonons' Boltzmann equation, for the crystal as relaxed in r²SCAN", "program": "dft"}, "notes": ["The remaining notes are on the crystal's structure and ground state.", "Without a U, r²SCAN can turn an insulating sulfide or selenide with moments into a metal, as r²SCAN did GaV₄S₈ in our tests, though most such metals had no gap in HSE06 either.", "r²SCAN can give a metal moments that are too large, or that the real one lacks, and can choose the wrong order."], "caution": "Some of these results are doubtful; see the notes after them.", "structure": {"cell": {"a": 3.577, "c": 19.586}, "sites": [["Na", "3a", 0, 0, 0], ["V", "3b", 0, 0, 0.5], ["S", "6c", 0, 0, 0.2355]], "relaxed_in": "r²SCAN", "starting_structure": "a calculated one from the Materials Project"}, "ground_state": {"method": "r²SCAN", "program": "dft", "energy_above_hull_meV_per_atom": 0, "magnetic_order": "ferromagnetic", "kind_of_order_is_decided_in_this_method": false}, "notes_on_the_results": {"notes": ["The conductivity isn't settled, since the fitted force constants miss the cubic forces by 42.7%, where the limit is 25%. That is a failure of the fit, which in a magnet or a metal can come of the electrons changing their state as the atoms move.", "The remaining notes are on the crystal's structure and ground state.", "The magnetic order is undecided, since the lowest states are too close to rank with confidence.", "A distortion to a lower symmetry strains the crystal by up to 1.5%, which is averaged out in the structure that is given."]}, "run_times": {"this_calculation": ["Drawing of randomly displaced supercells: 1 s on 4 vCPUs (AMD EPYC).", "r²SCAN single point, 44 runs (spin-polarised): from 1.7 min (48 atoms, 18 k-points) to 15 min (80 atoms, 30 k-points) on 16 vCPUs, summing to 4.2 h.", "phono3py, harmonic phonons, after a fit of force constants to given forces (4 atoms, 3,969 q-points): 5 s on 16 vCPUs (Intel Xeon).", "Together these used 67 vCPU-hours."]}}